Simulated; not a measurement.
{"formula": "Tm2Mo3Si4", "space_group": "P2_1/c", "property": "surface energy and work function", "of": {"face": "(0 0 1)", "terminations": ["Mo, with Tm at 0.39 Å beneath it as cut", "Tm, with 2 Si at 0.43 Å beneath it as cut"]}, "method": {"name": "r²SCAN on a slab", "program": "our DFT code", "known_error": "In our r²SCAN tests, work functions were 0.2 eV too low on average and up to 0.7 (37 faces of 16 crystals), and five elements' mean surface energies within 21% of measurement; compounds' are untested."}, "notes": ["The surface stress is rough: in our test on one face of a metal, it went from 0.8 to 1.9 N/m with the mesh and the thickness.", "The slab's two sides differ, so its energy and stress are their means, and any pair of numbers is in the order of the terminations.", "The slab is bare and stoichiometric. A learned potential (PET-OMat) chose its cut and starting positions, from which r²SCAN relaxed it, with its middle held. A reconstruction may have been missed, and no other thickness was tried.", "The remaining notes are on the crystal's structure and ground state.", "A real form can lie above another if it is made at high pressure or temperature. DFT can also misrank two forms, as r²SCAN puts rutile above anatase, and hcp Co above bcc.", "Tm is calculated as trivalent, with its 4f electrons held in the core, so their moment and levels are left out. Its PAW file is pslibrary's, regenerated with an added f projector that was set by agreement with VASP."], "caution": "The crystal's structure or ground state is in some doubt; see the notes after the results.", "structure": {"cell": {"a": 6.798, "b": 6.86, "c": 6.673, "beta": 108.84}, "sites": [["Tm", "4e", 0.3084, 0.1706, 0.4378], ["Mo", "2a", 0, 0, 0], ["Mo", "4e", 0.2518, 0.6631, 0.2515], ["Si", "4e", 0.0038, 0.6311, 0.872], ["Si", "4e", 0.4113, 0.5435, 0.6334]], "relaxed_in": "r²SCAN", "starting_structure": "a calculated one from the Materials Project", "slab": {"atoms": 36, "thickness_A": 12.6, "surface_cell": {"a": 6.8, "b": 6.86, "gamma": 90.0}}}, "values": {"mean_surface_energy_J_per_m2": 2.3, "work_function_eV": [3.59, 3.57], "mean_tensile_surface_stress_averaged_over_directions_N_per_m": 2.2, "outer_atoms_move_out_from_slab_middle_A": [{"Mo": -0.28}, {"Tm": -0.04}]}, "ground_state": {"method": "r²SCAN", "program": "our DFT code", "energy_above_hull_meV_per_atom": 7, "magnetic_order_without_4f_moments": "none"}, "notes_on_the_results": {"notes": ["The cut breaks 15.0 Mo–Si (2.56 to 2.67 Å), 12.9 Tm–Mo (3.20 to 3.25 Å), 12.9 Tm–Si (2.82 to 3.01 Å), 6.4 Tm–Tm (3.40 to 3.51 Å), 4.3 Mo–Mo (2.96 to 3.04 Å) and 4.3 Si–Si (2.49 to 2.52 Å) bonds per nm², for the two new faces together.", "Another cut of this face gives 2.28 J/m².", "The remaining notes are on the crystal's structure and ground state.", "The crystal lies 7 meV per atom above another structure of this formula, one built by analogy with a form of Lu₂Mo₃Si₄, in space group Pnma."]}, "run_times": {"this_property": ["The learned potential PET-OMat, first guess at the structure, which DFT may not use (18 atoms): 8 s on 4 vCPUs (AMD EPYC).", "The learned potential PET-OMat, screening and relaxations of candidate slabs, 3 runs (at most 112 atoms): from 85 s (1 face) to 4.3 min (15 faces) on 16 vCPUs (AMD EPYC), summing to 7.2 min.", "Our DFT code, r²SCAN relaxation in a fixed cell, 4 runs (cell with vacuum): from 39 s (36 atoms, 36 k-points, 6 steps) to 2.5 min (72 atoms, 18 k-points, 6 steps) on 16 vCPUs, summing to 5.9 min.", "Our DFT code, r²SCAN single point, 8 runs: from 16 s (18 atoms, 720 k-points) to 4.8 min (72 atoms, 32 k-points, cell with vacuum) on 16 vCPUs, summing to 14 min.", "Together these used 7.2 vCPU-hours.", "These runs were for 4 cuts of its faces together."]}}